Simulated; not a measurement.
{"material": "amorphous Sn₆₃In₂₄Ga₁₃ oxide", "nominal_atomic_percent": {"Ga": 4.62, "In": 8.53, "O": 64.48, "Sn": 22.38}, "how_its_cells_were_made": "The learned potential PET-MAD-S 1.6 cooled 6 melts of about 101 atoms (starting temperature 3600 to 4200 K) at 79 to 92 K/ps, with its pressure corrected to DFT's, to 45% of their starting temperature, and then to 300 K in a few ps. VASP, in r²SCAN+rVV10 without spin, then relaxed each glass's atoms and volume at 0 K. Springs kept the hot anions from pairing. So fast a quench leaves more disorder than a real glass has, and the composition may really crystallise or unmix.", "cell": "Number 4 of 6. One cell's values scatter about the glass's.", "atoms_in_the_cell": {"Ga": 4, "In": 8, "O": 64, "Sn": 23}, "structure": {"method": "A learned potential's quench, last relaxed in r²SCAN+rVV10 by our DFT code.", "cubic_cell_side_angstrom": 10.915, "positions_angstrom": {"Ga": [[10.22, 3.41, 7.29], [6.6, 5.32, 4.2], [6.13, 1.15, 10.15], [10.7, 1.79, 1.99]], "In": [[6.18, 3.53, 7.36], [2.77, 9.06, 5.85], [8.44, 3.34, 9.9], [5.51, 4.65, 10.3], [4.37, 6.51, 1.73], [1.74, 10.08, 2.84], [1.14, 6.3, 8.0], [8.52, 3.07, 4.13]], "O": [[6.67, 7.25, 4.59], [1.06, 2.84, 6.63], [8.25, 4.15, 7.88], [5.36, 1.43, 0.95], [3.24, 0.46, 2.5], [7.12, 9.79, 5.49], [0.73, 0.14, 7.28], [6.77, 6.53, 7.35], [5.5, 6.61, 0.01], [9.22, 9.64, 0.04], [3.2, 10.11, 7.63], [4.54, 10.43, 5.39], [0.05, 5.25, 2.66], [9.79, 7.47, 8.15], [9.09, 7.73, 5.9], [4.23, 7.52, 5.99], [6.42, 2.98, 9.48], [0.76, 7.28, 9.85], [2.3, 6.36, 1.28], [2.57, 5.2, 6.75], [5.45, 4.54, 5.66], [8.21, 9.27, 2.93], [1.57, 4.44, 9.06], [7.57, 7.78, 9.63], [6.73, 3.73, 3.18], [6.63, 1.41, 6.88], [9.58, 7.13, 0.99], [4.84, 5.78, 3.55], [10.01, 10.44, 5.48], [2.12, 1.96, 9.24], [3.72, 8.51, 1.32], [2.65, 10.24, 10.71], [10.17, 4.39, 10.72], [5.53, 9.63, 2.58], [8.18, 4.83, 5.26], [1.15, 8.1, 6.79], [0.94, 8.68, 1.44], [8.1, 5.99, 2.92], [10.77, 1.34, 0.14], [1.95, 0.13, 4.81], [8.09, 1.01, 4.21], [5.5, 1.43, 3.75], [3.68, 7.84, 9.37], [1.33, 2.92, 1.37], [4.44, 4.28, 1.14], [8.89, 10.44, 7.92], [5.79, 10.05, 10.62], [4.46, 4.19, 8.43], [2.16, 5.54, 4.05], [0.22, 9.87, 9.28], [10.51, 5.2, 7.01], [3.78, 1.96, 6.47], [2.25, 8.36, 3.91], [3.38, 3.03, 3.6], [9.33, 3.06, 2.21], [0.45, 2.35, 3.86], [9.48, 2.19, 6.01], [5.83, 9.31, 7.86], [4.69, 1.01, 9.04], [10.15, 2.38, 8.85], [10.72, 0.01, 2.55], [10.45, 8.0, 3.45], [8.0, 1.21, 10.31], [7.58, 4.64, 0.37]], "Sn": [[9.2, 5.1, 1.48], [6.16, 8.1, 6.31], [8.56, 7.59, 4.01], [10.46, 9.23, 7.14], [6.7, 10.61, 3.67], [9.48, 7.79, 10.06], [3.82, 5.67, 5.3], [0.42, 1.19, 5.6], [5.14, 2.9, 2.35], [1.18, 6.97, 2.85], [2.32, 8.09, 10.82], [8.28, 0.44, 6.19], [4.42, 10.43, 1.12], [2.75, 3.37, 7.74], [5.66, 8.25, 9.71], [0.75, 3.09, 10.3], [8.65, 6.0, 6.96], [1.56, 3.88, 3.1], [9.89, 9.21, 1.85], [9.65, 0.32, 9.7], [4.92, 0.23, 7.29], [1.98, 10.91, 8.94], [3.68, 1.18, 4.52]]}}, "density": {"method": "The volume that VASP's r²SCAN+rVV10 gave after the learned potential's quench.", "known_error": "It was 4% from the measured density (root mean square) in 45 oxide glasses and dense films.", "g_per_cm3": 6.32}, "thermal_conductivity": {"method": "Calculated by the harmonic theory of Allen and Feldman, in r²SCAN+rVV10 without spin, by our plane-wave PAW DFT code. That relaxed the cell's atoms again at its volume, to 0.003 eV/Å, and found its force constants by perturbation theory, at 500 eV and Γ. They were interpolated to 4×4×4 wavevectors, with the long-ranged forces of the Born charges. A mode's diffusivity sums its couplings to the others by the heat flux, and we gave that sum's delta function a Gaussian's standard deviation of 1.1 meV, which is four spacings of the lower half of the modes. The modes have Bose–Einstein statistics, and the structure is frozen at every temperature. Anharmonicity, the long free paths of sound waves, any electrons' heat and a film's interfaces are left out.", "known_error": "It usually reads low, and it failed its check on films. For about 55 bulk oxide glasses at room temperature, it gave a median 0.8 of the measured value, and 0.65 to 1.1 for eight in ten. About a quarter of those were measured as diffusivities, which we multiplied by our own heat capacities. For 19 oxide and nitride films the median was 0.8 too, but that range was 0.5 to 1.6, and it predicted the changes between one laboratory's films no better than assuming none. In–Zn and In–Ga–Zn oxides read 0.45 to 0.75, and no oxide of Hf or Zr could be checked. Other temperatures are nearly unchecked, and the cold values can be much lower still, as Si₃N₄'s was at 100 K.", "at_300_k_w_per_m_k": 0.792, "along_x_y_and_z_at_300_k_w_per_m_k": [0.791, 0.795, 0.791], "by_temperature_w_per_m_k": {"100 K": 0.426, "150 K": 0.569, "200 K": 0.67, "250 K": 0.742, "300 K": 0.792, "400 K": 0.855, "500 K": 0.889, "600 K": 0.91}}, "dielectric_response": {"method": "Perturbation theory in r²SCAN+rVV10 by our DFT code, on a shifted 2×2×2 mesh, with the ions' part from the harmonic modes at Γ. One soft mode can dominate that part in a cell.", "known_error": "These weren't themselves checked against measurements. In 356 oxide cells both constants were a median 2% above those of a method in VASP, whose static constant erred by about 25% against measured oxides. That one was 1.6 to 1.8 times too high for five of nine films with much La or Zr, and only 0.4 to 0.6 of the four highest measured constants, those of Nb₂O₅, SrTa₂O₆, LaLuO₃ and a bismuth borate.", "electronic_dielectric_constant": 4.19, "static_dielectric_constant": 13.2, "mean_born_charges_e": {"Ga": 3.14, "In": 3.3, "O": -2.06, "Sn": 4.04}}, "run_times": ["r²SCAN+rVV10 relaxation, perturbation theory with a field and Allen–Feldman sums in our DFT code (99 atoms): 917 s on 16 vCPUs (AMD EPYC)."]}